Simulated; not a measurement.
{"formula": "CrTiO3", "space_group": "P1", "property": "infrared spectrum", "method": {"name": "r²SCAN+U (U = 1 eV on Cr and 1.4 eV on Ti), from the harmonic vibrations at Γ and the Born charges, with those charges from Berry phases, and with the electronic permittivity in HSE06", "program": "dft", "known_error": "In our tests of r²SCAN on 200 measured infrared and Raman lines of 41 crystals, half of the frequencies were within 1.6% and nine in ten within 7%, soft ones worst, but no intensity was compared with a measurement; none of those tests was on a magnet."}, "notes": ["In our tests HSE06's electronic permittivity was 5% below the measured one in MnO, and 7 to 25% below PBEsol+U's in four oxides.", "By symmetry, the optical modes are 27A, seen in both Raman and infrared spectra.", "Only a few kinds of bond are examined in naming a mode's motion, so it may also stretch others.", "The lines are at their harmonic, transverse frequencies. Stability away from Γ wasn't calculated. Intensities are areas, averaged over directions and for a mole of the formula as it's written. A relative one has the largest as 100. Only the main shares of the kinetic energy are given.", "The remaining notes are on the crystal's structure and ground state.", "The crystal's structure is within 0.1 Å of space group P-1.", "In our tests on oxides, the gap in r²SCAN with a U missed measured ones by 0.5 eV on average, and was about as often too wide as too narrow.", "r²SCAN+U can choose the wrong magnetic order, or give one to a crystal that really has none.", "With a U, an order of the d orbitals can distort a crystal far more than it really does."], "caution": "The crystal's structure or ground state is in some doubt; see the notes after the results.", "values": {"infrared_active_lines": 27, "strongest_line_cm-1": 479, "its_intensity_km_per_mol": 1433, "total_intensity_km_per_mol": 4917, "highest_polar_longitudinal_frequency_cm-1": 734, "lines": [{"frequency_cm-1": 227, "symmetry": "A", "relative_intensity": 2, "raman_active": true, "kinetic_energy": "Ti 74%, Cr 22%"}, {"frequency_cm-1": 265, "symmetry": "A", "relative_intensity": 7, "raman_active": true, "kinetic_energy": "Ti 67%, Cr 21%"}, {"frequency_cm-1": 273, "symmetry": "A", "relative_intensity": 5, "raman_active": true, "kinetic_energy": "Cr 56%, Ti 36%"}, {"frequency_cm-1": 280, "symmetry": "A", "relative_intensity": 2, "raman_active": true, "kinetic_energy": "Ti 58%, Cr 32%"}, {"frequency_cm-1": 288, "symmetry": "A", "relative_intensity": 1, "raman_active": true, "kinetic_energy": "Ti 56%, Cr 38%"}, {"frequency_cm-1": 294, "symmetry": "A", "relative_intensity": 1, "raman_active": true, "kinetic_energy": "Cr 51%, Ti 44%"}, {"frequency_cm-1": 305, "symmetry": "A", "relative_intensity": 1, "raman_active": true, "kinetic_energy": "O 85%"}, {"frequency_cm-1": 331, "symmetry": "A", "relative_intensity": 2, "raman_active": true, "kinetic_energy": "O 87%"}, {"frequency_cm-1": 346, "symmetry": "A", "relative_intensity": 11, "raman_active": true, "kinetic_energy": "O 54%, Cr 29%, Ti 17%"}, {"frequency_cm-1": 371, "symmetry": "A", "relative_intensity": 11, "raman_active": true, "kinetic_energy": "O 43%, Cr 34%, Ti 23%"}, {"frequency_cm-1": 385, "symmetry": "A", "relative_intensity": 2, "raman_active": true, "kinetic_energy": "O 73%, Cr 16%"}, {"frequency_cm-1": 388, "symmetry": "A", "relative_intensity": 4, "raman_active": true, "kinetic_energy": "Cr 47%, O 28%, Ti 25%"}, {"frequency_cm-1": 395, "symmetry": "A", "relative_intensity": 15, "raman_active": true, "kinetic_energy": "O 78%, Cr 16%"}, {"frequency_cm-1": 409, "symmetry": "A", "relative_intensity": 3, "raman_active": true, "kinetic_energy": "O 80%"}, {"frequency_cm-1": 421, "symmetry": "A", "relative_intensity": 2, "raman_active": true, "kinetic_energy": "O 41%, Cr 32%, Ti 27%"}, {"frequency_cm-1": 454, "symmetry": "A", "relative_intensity": 39, "raman_active": true, "kinetic_energy": "O 88%", "motion": "stretches Cr–O and Ti–O"}, {"frequency_cm-1": 461, "symmetry": "A", "relative_intensity": 37, "raman_active": true, "kinetic_energy": "O 79%, Cr 16%", "motion": "stretches Cr–O"}, {"frequency_cm-1": 479, "symmetry": "A", "relative_intensity": 100, "raman_active": true, "kinetic_energy": "O 78%, Cr 16%", "motion": "stretches Cr–O and Ti–O"}, {"frequency_cm-1": 491, "symmetry": "A", "relative_intensity": 16, "raman_active": true, "kinetic_energy": "O 91%", "motion": "stretches Cr–O and Ti–O"}, {"frequency_cm-1": 505, "symmetry": "A", "relative_intensity": 29, "raman_active": true, "kinetic_energy": "O 89%", "motion": "stretches Cr–O and Ti–O"}, {"frequency_cm-1": 514, "symmetry": "A", "relative_intensity": 18, "raman_active": true, "kinetic_energy": "O 89%", "motion": "stretches Cr–O and Ti–O"}, {"frequency_cm-1": 551, "symmetry": "A", "relative_intensity": 8, "raman_active": true, "kinetic_energy": "O 96%", "motion": "stretches Cr–O and Ti–O"}, {"frequency_cm-1": 570, "symmetry": "A", "relative_intensity": 5, "raman_active": true, "kinetic_energy": "O 95%", "motion": "stretches Ti–O and Cr–O"}, {"frequency_cm-1": 572, "symmetry": "A", "relative_intensity": 11, "raman_active": true, "kinetic_energy": "O 94%", "motion": "stretches Ti–O and Cr–O"}, {"frequency_cm-1": 574, "symmetry": "A", "relative_intensity": 3, "raman_active": true, "kinetic_energy": "O 95%", "motion": "stretches Ti–O and Cr–O"}, {"frequency_cm-1": 596, "symmetry": "A", "relative_intensity": 5, "raman_active": true, "kinetic_energy": "O 97%", "motion": "stretches Cr–O and Ti–O"}, {"frequency_cm-1": 651, "symmetry": "A", "relative_intensity": 3, "raman_active": true, "kinetic_energy": "O 99%", "motion": "stretches Ti–O and Cr–O"}]}, "structure": {"cell": {"a": 5.044, "b": 5.051, "c": 5.416, "alpha": 63.62, "beta": 63.24, "gamma": 60.21}, "sites": [["Cr", "1a", 0, 0, 0], ["Cr", "1a", 0.3109, 0.3073, 0.0706], ["Ti", "1a", 0.5062, 0.5144, 0.4756], ["Ti", "1a", 0.8122, 0.7907, 0.5949], ["O", "1a", 0.0923, 0.4006, 0.791], ["O", "1a", 0.2106, 0.92, 0.2779], ["O", "1a", 0.3939, 0.7096, 0.7894], ["O", "1a", 0.5988, 0.2077, 0.288], ["O", "1a", 0.7102, 0.1048, 0.7897], ["O", "1a", 0.9134, 0.6061, 0.2704]], "relaxed_in": "r²SCAN+U (U = 1 eV on Cr and 1.4 eV on Ti)", "starting_structure": "a calculated one from the Open Quantum Materials Database"}, "ground_state": {"method": "r²SCAN+U", "program": "dft", "energy_above_hull_meV_per_atom": 23, "magnetic_order": "antiferromagnetic"}, "notes_on_the_results": {"notes": ["The Born charges, as means over directions and each element's atoms, are 3.38 for Cr, 3.62 for Ti and −2.34 for O. A line's dipole needn't follow from the mean Born charges, since their principal values run from 2.45 to 5.13 for Ti and from −3.79 to −1.02 for O.", "The remaining notes are on the crystal's structure and ground state.", "The crystal's relaxation began in space group R-3 with 10 atoms in the primitive cell, and didn't keep that symmetry.", "The lowest calculated mixture of competing phases rests on the fitted energy of Cr, with which that metal's compounds are usually off by 0.1 eV for each of its atoms, and seldom by over 0.3. Alloys and other metal-rich compounds of Cr are left out in r²SCAN+U, and one of them might lower the mixture."]}, "run_times": {"this_property": ["r²SCAN+U finite-difference Γ-point phonons with their ground state (20 atoms, 108 k-points, spin-polarised): 44 min on 16 vCPUs (AMD EPYC).", "r²SCAN+U single point with Berry-phase polarisation, 61 runs (20 atoms, 280 k-points, spin-polarised): 51 s to 2.2 min each on 16 vCPUs, summing to 83 min.", "HSE06 single point (20 atoms, 48 k-points, spin-polarised): 13 min on 16 vCPUs (AMD EPYC).", "HSE06 DFPT permittivity and Born charges with their ground state (20 atoms, 48 k-points, further k-points of its own for the field's response, spin-polarised): 6.1 min on 32 vCPUs (AMD EPYC).", "Together these used 40 vCPU-hours."]}}